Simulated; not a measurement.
{"formula": "HfZr3Rh2", "space_group": "P4mm", "property": "optical response and colour of a metal", "method": {"name": "r²SCAN", "program": "dft", "known_error": "In our tests on 21 metals, its reflectance near 633 nm missed the measured one by 4 percentage points in the median, but by 19 to 28 in copper, TiN and AuAl₂, and in an earlier test by 38 in VN."}, "notes": ["The spectrum is that of independent particles, without local fields or spin–orbit coupling. The free electrons' damping isn't calculated, but taken as 0.1 eV. The transitions between bands are smeared by 0.1 eV, and their lifetimes, which would smooth peaks and dips, are left out.", "A reflectance is a flat surface's at normal incidence, and the colour is that of its mirror reflection in daylight. They and ε are means over polarisations. The film is free-standing and has that mean ε, and the sunlight is AM1.5G. The sphere is far smaller than the wavelength, and a value for a range is a mean over photon energy.", "The lowest plasmon is taken as the first energy at which ε₁ rises through zero with an ε₂ under 2, or under 5 if that zero is sharp. The strongest peak of energy loss can lie far higher. Over 8 eV ε₁ often grazes zero, so the plasmon can be many eV wide, and another zero could have counted. Its energy hasn't been tested against measurement."], "values": {"unscreened_plasma_energy_of_free_electrons_eV": 3.99, "least_unscreened_plasma_energy_over_polarisations_eV": 3.42, "polarisation_of_plasmon_and_onset": "across c", "lowest_plasmon_eV": 13.24, "interband_onset_eV": null, "reflectance_percent": {"450 nm": 54, "550 nm": 59, "633 nm": 58, "650 nm": 58}, "permittivity_at_633_nm": {"ε1": 2.0, "ε2": 29}, "interband_ε2": {"0.5 eV": 78, "0.75 eV": 52, "1 eV": 30, "1.25 eV": 25, "1.5 eV": 27, "2 eV": 28, "3 eV": 16, "5 eV": 10}, "colour_CIELAB": {"L*": 81, "a*": -1, "b*": 4, "C*": 4}, "sunlight_absorbed_by_an_opaque_piece_percent": 40, "daylight_through_a_10_nm_film_percent": 17, "width_of_hyperbolic_range_eV": 0.0, "absorption_of_a_small_sphere_in_water_um2_per_um3": {"400 to 700 nm": 13, "700 to 1350 nm": 4.8}, "mean_interband_ε2_from_800_to_2500_nm": 39}, "structure": {"cell": {"a": 3.288, "c": 10.595}, "sites": [["Hf", "1a", 0, 0, 0], ["Zr", "1a", 0, 0, 0.3073], ["Zr", "1b", 0.5, 0.5, 0.4998], ["Zr", "1b", 0.5, 0.5, 0.8104], ["Rh", "1a", 0, 0, 0.6534], ["Rh", "1b", 0.5, 0.5, 0.1505]], "relaxed_in": "r²SCAN", "starting_structure": "a calculated one from the Open Quantum Materials Database"}, "ground_state": {"method": "r²SCAN", "program": "dft", "energy_above_hull_meV_per_atom": 14, "magnetic_order": "none"}, "notes_on_the_results": {"notes": ["The free electrons' plasma energy is 3.99 eV (4.3 across c and 3.4 along c). The plasmon is given for light polarised across c, where the crystal conducts best. That polarisation's ε₁ first rises through zero at 1.28 eV, but with an ε₂ of 24 that is too damped to count as a plasmon. The lowest zero that is sharp, or has little loss, is the plasmon at 13.24 eV.", "Up to 8 eV, the mean ε₂ of the transitions between bands has a local peak of 15 at 4.2 eV. For light polarised across c, the ε₂ of the transitions between bands is already over 1 at 0.3 eV, the lowest energy that is looked at, so no onset is given. A clear window, in which it stays under 1 just above the plasmon, is looked for only where the plasmon lies under 5 eV.", "The absorption of a small sphere of it in water has no strong, clear peak between 0.5 and 5 eV, but rises to 53 μm² per μm³ by 5 eV. The sphere's plasmon needs ε₁ near −3.5 and a small ε₂.", "From 3.22 eV to 4.24 eV, ε₁ is negative for one polarisation and positive for another, and that is the widest of several such stretches. But to count as hyperbolic it has to be larger in size than ε₂ in both, and no such range is 0.05 eV wide. Within that stretch it comes nearest at 3.76 eV, where ε is −2.1 + 12i across c and 2.0 + 12i along c."]}, "run_times": {"this_property": ["r²SCAN single point with independent-particle optics (6 atoms, 512 k-points, 64 empty bands, k·p interpolation between the k-points): 42 min on 4 vCPUs (AMD EPYC)."]}}